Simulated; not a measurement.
{"formula": "Mg3Te2Se", "space_group": "Cc", "property": "infrared spectrum", "method": {"name": "r²SCAN+rVV10, from the harmonic vibrations at Γ and the Born charges, with the response to a field in r²SCAN", "program": "dft", "known_error": "In our tests of r²SCAN on 200 measured infrared and Raman lines of 41 crystals, half of the frequencies were within 1.6% and nine in ten within 7%, soft ones worst, but no intensity was compared with a measurement."}, "notes": ["By symmetry, the optical modes are 16A′ + 17A″, seen in both Raman and infrared spectra.", "Only a few kinds of bond are examined in naming a mode's motion, so it may also stretch others.", "The lines are at their harmonic, transverse frequencies. Stability away from Γ wasn't calculated. Intensities are areas, averaged over directions and for a mole of the formula as it's written. A relative one has the largest as 100. Brackets give the direction of the field that is absorbed. Only the main shares of the kinetic energy are given.", "The values leave out spin–orbit coupling.", "The remaining notes are on the crystal's structure and ground state.", "The gap in r²SCAN+rVV10 is typically 20 to 30% too narrow, by our tests.", "With spin–orbit coupling a gap in r²SCAN+rVV10 is usually too narrow, so it needn't be nearer the real one than the gap without."], "values": {"infrared_active_lines": 33, "strongest_line_cm-1": 244, "its_intensity_km_per_mol": 260, "total_intensity_km_per_mol": 1632, "highest_polar_longitudinal_frequency_cm-1": 311, "lines": [{"frequency_cm-1": 43, "symmetry": "A″ (∥ b)", "relative_intensity": 0, "raman_active": true, "kinetic_energy": "Te 71%, Mg 17%"}, {"frequency_cm-1": 44, "symmetry": "A′ (⊥ b)", "relative_intensity": 0, "raman_active": true, "kinetic_energy": "Te 67%, Mg 17%, Se 15%"}, {"frequency_cm-1": 55, "symmetry": "A′ (⊥ b)", "relative_intensity": 0, "raman_active": true, "kinetic_energy": "Te 77%, Mg 17%"}, {"frequency_cm-1": 60, "symmetry": "A″ (∥ b)", "relative_intensity": 0, "raman_active": true, "kinetic_energy": "Te 65%, Mg 18%, Se 17%"}, {"frequency_cm-1": 66, "symmetry": "A″ (∥ b)", "relative_intensity": 0, "raman_active": true, "kinetic_energy": "Te 62%, Se 21%, Mg 18%"}, {"frequency_cm-1": 70, "symmetry": "A′ (⊥ b)", "relative_intensity": 0, "raman_active": true, "kinetic_energy": "Te 50%, Se 31%, Mg 19%"}, {"frequency_cm-1": 84, "symmetry": "A′ (⊥ b)", "relative_intensity": 0, "raman_active": true, "kinetic_energy": "Te 71%"}, {"frequency_cm-1": 85, "symmetry": "A″ (∥ b)", "relative_intensity": 0, "raman_active": true, "kinetic_energy": "Te 66%, Se 18%, Mg 17%"}, {"frequency_cm-1": 89, "symmetry": "A″ (∥ b)", "relative_intensity": 0, "raman_active": true, "kinetic_energy": "Te 66%, Se 17%, Mg 16%"}, {"frequency_cm-1": 93, "symmetry": "A′ (⊥ b)", "relative_intensity": 0, "raman_active": true, "kinetic_energy": "Te 48%, Se 34%, Mg 18%"}, {"frequency_cm-1": 126, "symmetry": "A″ (∥ b)", "relative_intensity": 0, "raman_active": true, "kinetic_energy": "Te 65%, Se 31%"}, {"frequency_cm-1": 129, "symmetry": "A″ (∥ b)", "relative_intensity": 0, "raman_active": true, "kinetic_energy": "Te 53%, Se 43%"}, {"frequency_cm-1": 132, "symmetry": "A′ (⊥ b)", "relative_intensity": 0, "raman_active": true, "kinetic_energy": "Se 48%, Te 48%"}, {"frequency_cm-1": 134, "symmetry": "A′ (⊥ b)", "relative_intensity": 0, "raman_active": true, "kinetic_energy": "Se 55%, Te 41%"}, {"frequency_cm-1": 145, "symmetry": "A″ (∥ b)", "relative_intensity": 0, "raman_active": true, "kinetic_energy": "Se 68%, Te 27%"}, {"frequency_cm-1": 234, "symmetry": "A″ (∥ b)", "relative_intensity": 8, "raman_active": true, "kinetic_energy": "Mg 84%, Te 15%"}, {"frequency_cm-1": 234, "symmetry": "A′ (⊥ b)", "relative_intensity": 16, "raman_active": true, "kinetic_energy": "Mg 84%, Te 16%"}, {"frequency_cm-1": 240, "symmetry": "A″ (∥ b)", "relative_intensity": 0, "raman_active": true, "kinetic_energy": "Mg 85%, Te 15%"}, {"frequency_cm-1": 241, "symmetry": "A′ (⊥ b)", "relative_intensity": 66, "raman_active": true, "kinetic_energy": "Mg 85%"}, {"frequency_cm-1": 242, "symmetry": "A′ (⊥ b)", "relative_intensity": 75, "raman_active": true, "kinetic_energy": "Mg 85%"}, {"frequency_cm-1": 244, "symmetry": "A″ (∥ b)", "relative_intensity": 100, "raman_active": true, "kinetic_energy": "Mg 84%"}, {"frequency_cm-1": 245, "symmetry": "A′ (⊥ b)", "relative_intensity": 8, "raman_active": true, "kinetic_energy": "Mg 86%"}, {"frequency_cm-1": 249, "symmetry": "A″ (∥ b)", "relative_intensity": 6, "raman_active": true, "kinetic_energy": "Mg 82%"}, {"frequency_cm-1": 251, "symmetry": "A′ (⊥ b)", "relative_intensity": 53, "raman_active": true, "kinetic_energy": "Mg 84%", "motion": "stretches Mg–Se"}, {"frequency_cm-1": 259, "symmetry": "A′ (⊥ b)", "relative_intensity": 74, "raman_active": true, "kinetic_energy": "Mg 85%", "motion": "stretches Mg–Se"}, {"frequency_cm-1": 262, "symmetry": "A″ (∥ b)", "relative_intensity": 1, "raman_active": true, "kinetic_energy": "Mg 84%", "motion": "stretches Mg–Se"}, {"frequency_cm-1": 264, "symmetry": "A″ (∥ b)", "relative_intensity": 54, "raman_active": true, "kinetic_energy": "Mg 86%", "motion": "stretches Mg–Se"}, {"frequency_cm-1": 265, "symmetry": "A′ (⊥ b)", "relative_intensity": 71, "raman_active": true, "kinetic_energy": "Mg 79%, Se 20%", "motion": "stretches Mg–Se"}, {"frequency_cm-1": 266, "symmetry": "A″ (∥ b)", "relative_intensity": 40, "raman_active": true, "kinetic_energy": "Mg 83%, Se 15%", "motion": "stretches Mg–Se"}, {"frequency_cm-1": 268, "symmetry": "A′ (⊥ b)", "relative_intensity": 53, "raman_active": true, "kinetic_energy": "Mg 86%", "motion": "stretches Mg–Se"}, {"frequency_cm-1": 277, "symmetry": "A″ (∥ b)", "relative_intensity": 1, "raman_active": true, "kinetic_energy": "Mg 98%"}, {"frequency_cm-1": 285, "symmetry": "A′ (⊥ b)", "relative_intensity": 2, "raman_active": true, "kinetic_energy": "Mg 95%", "motion": "stretches Mg–Se"}, {"frequency_cm-1": 293, "symmetry": "A″ (∥ b)", "relative_intensity": 0, "raman_active": true, "kinetic_energy": "Mg 98%", "motion": "stretches Mg–Se"}]}, "structure": {"cell": {"a": 7.672, "b": 13.301, "c": 7.658, "beta": 109.33}, "sites": [["Mg", "4a", 0, 0.0735, 0], ["Mg", "4a", 0.0055, 0.239, 0.5225], ["Mg", "4a", 0.0302, 0.416, 0.023], ["Te", "4a", 0.3851, 0.0843, 0.1393], ["Te", "4a", 0.3874, 0.254, 0.6392], ["Se", "4a", 0.3868, 0.4202, 0.1406]], "relaxed_in": "r²SCAN+rVV10", "starting_structure": "a calculated one from the Alexandria database"}, "ground_state": {"method": "r²SCAN+rVV10", "program": "dft", "energy_above_hull_meV_per_atom": 18, "magnetic_order": "none"}, "notes_on_the_results": {"notes": ["The Born charges, as means over directions and each element's atoms, are 1.91 for Mg, −1.83 for Te and −2.07 for Se."]}, "run_times": {"this_property": ["r²SCAN+rVV10 finite-difference Γ-point phonons with their ground state (12 atoms, 36 k-points): 3.1 min on 16 vCPUs (Intel Xeon).", "r²SCAN DFPT permittivity and Born charges with their ground state (12 atoms, 36 k-points, further k-points of its own for the field's response): 5.5 min on 4 vCPUs (Intel Xeon Platinum 8488C).", "Together these used 71 vCPU-minutes."]}}